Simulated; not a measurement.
{"formula": "Tl2SrUSe4", "space_group": "P2/m", "property": "effective masses", "method": {"name": "r²SCAN+rVV10 without spin–orbit coupling or phonons, as the bare bands' conductivity masses, averaged over each edge's carriers at 300 K", "program": "The DFT code and BoltzTraP2 26.3.1", "known_error": "We have no test on magnets or on f bands, whose masses depend strongly on the functional."}, "notes": ["A carrier's mass is the harmonic mean over directions.", "The distance to the next band is the least at one k-point, among the states within 0.1 eV of the edge.", "The moments are held in their order, which a real crystal may have lost at 300 K. Another order, even of nearly the same energy, can halve or double a heavy mass.", "Values are capped at 50 mₑ. A heavier mass is only rough, and the interpolation's noise can make it far too light.", "In reality an actinide's 5f bands are much changed by spin–orbit coupling and by correlation, which are left out, so the figures for any edge that is made of them are only a rough guide.", "The remaining notes are on the crystal's structure and ground state.", "A partly filled 5f shell has several states in r²SCAN, and a calculation can end in one that is up to 0.1 eV per atom above the lowest, with another gap and another ranking of the magnetic orders.", "The ground state's moments on uranium are the spins alone, without the orbital moments that spin–orbit coupling brings. The real moments on uranium, and their order, may be quite different, or they may vanish.", "r²SCAN puts the filled 5f levels of uranium too high and the empty ones too low, so the real gap may be much wider than r²SCAN's.", "With spin–orbit coupling a gap in r²SCAN+rVV10 is usually too narrow, so it needn't be nearer the real one than the gap without.", "r²SCAN+rVV10 can choose the wrong magnetic order, or give one to a crystal that really has none."], "caution": "Some of these results are doubtful; see the notes after them.", "structure": {"cell": {"a": 7.462, "b": 4.318, "c": 7.996, "beta": 107.96}, "sites": [["Tl", "1a", 0, 0, 0], ["Tl", "1e", 0.5, 0.5, 0], ["Sr", "1f", 0, 0.5, 0.5], ["U", "1g", 0.5, 0, 0.5], ["Se", "2m", 0.2646, 0, 0.7126], ["Se", "2n", 0.2817, 0.5, 0.2902]], "relaxed_in": "r²SCAN+rVV10", "starting_structure": "a calculated one from the Alexandria database"}, "values": {"electron_mass_mₑ": 2.5, "electron_masses_by_direction_mₑ": {"at 3° from a": 1.6, "along b": 1.8, "at 3° from the normal to the ab plane": 36}, "electron_density_of_states_mass_mₑ": 2.3, "effective_density_of_conduction_states_at_300_K_per_cm3": 9e+19, "distance_to_the_next_conduction_band_of_its_spin_eV": 0.18, "hole_mass_mₑ": 2.1, "hole_masses_by_direction_mₑ": {"along b": 0.78, "along a": 9.0, "normal to the ab plane": "over 50"}, "hole_density_of_states_mass_mₑ": 3.2, "effective_density_of_valence_states_at_300_K_per_cm3": 1.5e+20, "distance_to_the_next_valence_band_of_its_spin_eV": 0.31}, "ground_state": {"method": "r²SCAN+rVV10", "program": "dft", "energy_above_hull_meV_per_atom": 19, "magnetic_order": "antiferromagnetic"}, "notes_on_the_results": {"notes": ["Holes: 0.78 mₑ along b, 8.98 along a and 1300 normal to the ab plane, with a harmonic mean of 2.14. Their density-of-states mass, with all bands and valleys, is 3.23 mₑ. At the edge's own wavevector, the next band of its spin lies 0.36 eV lower. Among the states within 0.1 eV of the edge, that vertical distance falls to about 0.31 eV.", "The gap of these bands, 0.50 eV, is well under HSE06's, 1.49, so their edges may be other states than the real ones, or have other shapes.", "The magnetic cell is twice as large as the crystal's primitive cell. That folds the bands, so the next band can be the same one, brought from another wavevector."]}, "run_times": {"this_property": ["r²SCAN+rVV10 single point with band energies, 5 runs (16 atoms, 80 k-points, spin-polarised): from 32 s (bands at 39 k-points) to 2.7 min (bands at 320 k-points) on 16 vCPUs, summing to 6.7 min.", "BoltzTraP2, band interpolation and Boltzmann transport (16 atoms, 12 bands, 498 irreducible k-points): 4 s on 4 vCPUs (AMD EPYC).", "Together these used 1.8 vCPU-hours."]}}